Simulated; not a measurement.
{"formula": "BaAgF5", "space_group": "C2/c", "property": "relaxed structure and formation energy", "method": {"name": "r²SCAN", "program": "dft", "known_error": "On oxides and halides in our tests, it missed measured formation enthalpies by 0.07 eV per atom and volumes by 1% on average. Its competing phases and elements may have used any of our builds. Put on one zero, their energies agreed within 0.13 meV per atom in nine of ten, but about one magnetic run in fifty ended in another state."}, "notes": ["A learned potential took the relaxation's first steps, and DFT finished it. No distortion of lower symmetry was looked for, except any that an order of spins or orbitals brings, so the crystal may be unstable against one.", "The hull is built from a list of measured and predicted phases of these elements, in the same method. Most of those were relaxed by a learned potential and then loosely by DFT, which in a few left the potential's cell as it was.", "In our tests the cohesive energies of 22 transition metals missed by 0.4 eV per atom on average, and a compound carries its elements' errors in proportion.", "A label such as F1 counts that element's sites, in the structure's order.", "The formation energy is relative to fcc Ag, bcc Ba and F₂ molecules.", "In our tests on oxides and fluorides of Cu or Ag that is beyond divalent, the gap in r²SCAN was typically 45 to 65% narrower than HSE06's, which may itself be too wide."], "caution": "Some of these results are doubtful; see the notes after them.", "structure": {"cell": {"a": 8.69, "b": 5.386, "c": 9.977, "beta": 113.69}, "sites": [["Ag", "4a", 0, 0, 0], ["Ba", "4e", 0, 0.471, 0.25], ["F", "4e", 0, 0.9672, 0.25], ["F", "8f", 0.1255, 0.3075, 0.5512], ["F", "8f", 0.1952, 0.1926, 0.1189]], "relaxed_in": "r²SCAN", "before_relaxation": {"source": "a calculated one from the Alexandria database", "space_group": "C2/c", "cell": {"a": 8.915, "b": 5.496, "c": 10.163, "beta": 113.4}, "sites": [["Ag", "4a", 0, 0, 0], ["Ba", "4e", 0, 0.472, 0.25], ["F", "4e", 0, 0.9628, 0.25], ["F", "8f", 0.1203, 0.3119, 0.5458], ["F", "8f", 0.1971, 0.1859, 0.1213]]}}, "values": {"formation_energy_eV_per_atom": -2.484, "energy_above_hull_meV_per_atom": 35, "cohesive_energy_eV_per_atom": 3.81, "band_gap_eV": 0.62, "gap_is_direct": true, "least_direct_gap_eV": 0.62, "density_g_per_cm3": 5.28, "volume_Å3_per_atom": 15.27, "magnetic_order": "none", "dimensions_of_bonding": 3, "is_polar": false, "nearest_neighbours_Å": {"Ag–F": 1.93, "Ba–F": 2.67}, "neighbours": {"Ag": "6 F (2 at 1.93, 2 at 1.94 and 2 at 2.50 Å)", "Ba": "10 F at 2.67 to 2.94 Å [2 more F at 3.40 Å]", "F1": "2 Ag at 2.50 Å and 2 Ba at 2.67 and 2.71 Å", "F2": "1 Ag at 1.94 Å and 2 Ba at 2.88 and 2.89 Å", "F3": "1 Ag at 1.93 Å and 2 Ba at 2.71 and 2.94 Å"}, "shortest_distances_of_other_pairs_Å": {"Ag–Ba": 3.56}, "lowest_mixture_of_other_formulas": [{"formula": "BaAg2F8", "space_group": "I-4", "share_of_atoms": 0.786, "formation_energy_eV_per_atom": -2.065, "structure_is_by_analogy": true}, {"formula": "BaF2", "space_group": "Fm-3m", "share_of_atoms": 0.214, "formation_energy_eV_per_atom": -4.183, "structure_is_from": "the Materials Project"}], "energy_above_that_mixture_meV_per_atom": 35}, "notes_on_the_results": {"notes": ["With a gap as narrow as this crystal's, r²SCAN can put the wrong valley lowest, as it does in Ge.", "Through its 6 F, Ag shares faces with 2 Ba, edges with 2 Ba, and corners with 2 Ag (Ag–F–Ag 172°) and 2 Ba. Through its 10 F, Ba shares faces with 2 Ag, edges with 2 Ag and 2 Ba, and corners with 2 Ag and 6 Ba.", "Another structure of this formula, one built by analogy with a form of BaYF₅, in space group P-1, lies 28 meV per atom below the crystal. That structure has a formation energy of −2.512 eV per atom and 15.2 Å³ per atom, and is listed with 14 atoms in its primitive cell. On its own mesh of k-points, that structure's gap is 1.4 eV in r²SCAN.", "No moments survive from a start with parallel spins.", "The band gap is direct, at a point near k = (0, 0.51, 0). The valence bands are as high at the zone-boundary point k = (1, 0, 0), to within 0.01 eV. Here k is in the reciprocal axes of the conventional cell."]}, "run_times": {"relaxation_and_ground_state": ["The learned potential PET-MAD, first guess at the structure, which DFT may not use (14 atoms): 13 s on 4 vCPUs (AMD EPYC).", "r²SCAN single point, 3 runs (14 atoms): from 15 s (50 k-points, spin-polarised) to 19 s (192 k-points) on 4 vCPUs (AMD EPYC), summing to 52 s.", "r²SCAN relaxation (14 atoms, 96 k-points, 6 steps): 9 s on 16 vCPUs (AMD EPYC).", "r²SCAN single point with band energies (14 atoms, 108 k-points, bands at 165 k-points): 16 s on 16 vCPUs (AMD EPYC).", "r²SCAN single point with band energies (14 atoms, 108 k-points, bands at 34 k-points): 15 s on 4 vCPUs (AMD EPYC).", "Together these used 12 vCPU-minutes."]}}